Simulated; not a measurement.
{"formula": "ScZr2Cu", "space_group": "I4/mmm", "property": "electric field gradients and quadrupole couplings", "method": {"name": "r²SCAN", "program": "dft", "known_error": "In our tests on 74 crystals, none a known magnet or with a U, 83 quadrupole couplings lay typically 10% from the measured ones, but small ones can be far off, and in four salts with nearly degenerate d orbitals Fe's Mössbauer splittings were mostly 1.6 to 3 times too large."}, "notes": ["The gradients are for atoms at rest. Vzz is the tensor's principal value of largest size. A coupling is the size of eQVzz/h, for the isotope's tabulated quadrupole moment Q (Stone, IAEA, INDC(NDS)-0833, 2021). A site's number counts its element's sites in the structure's order.", "The gradients are those of the magnetic state, whose order, uneven filling of the orbitals or slight distortion can give a site a gradient or an asymmetry that the structure's symmetry forbids. Where it makes a site's atoms differ, the largest is given. An NQR line leaves out the hyperfine field of that order, which would split it."], "caution": "Some of these results are doubtful; see the notes after them.", "values": {"sites": {"Sc": {"Vzz_1e21_V_per_m2": -0.05, "asymmetry": 0.0, "isotope": "45Sc", "quadrupole_coupling_size_MHz": 0.27, "highest_NQR_line_MHz": 0.058}, "Zr1": {"Vzz_1e21_V_per_m2": -1.38, "asymmetry": 0.6, "isotope": "91Zr", "quadrupole_coupling_size_MHz": 5.88, "highest_NQR_line_MHz": 1.66}, "Zr2": {"Vzz_1e21_V_per_m2": -0.45, "asymmetry": 0.0, "isotope": "91Zr", "quadrupole_coupling_size_MHz": 1.91, "highest_NQR_line_MHz": 0.573}, "Cu": {"Vzz_1e21_V_per_m2": -2.17, "asymmetry": 0.0, "Vzz_axis": "along c", "isotope": "63Cu", "quadrupole_coupling_size_MHz": 11.6, "highest_NQR_line_MHz": 5.78}}}, "structure": {"cell": {"a": 4.539, "c": 15.685}, "sites": [["Sc", "4e", 0, 0, 0.1443], ["Zr", "4c", 0, 0.5, 0], ["Zr", "4e", 0, 0, 0.36], ["Cu", "4d", 0, 0.5, 0.25]], "relaxed_in": "r²SCAN", "starting_structure": "a calculated one from the Alexandria database"}, "ground_state": {"method": "r²SCAN", "program": "dft", "energy_above_hull_meV_per_atom": 50, "magnetic_order": "ferromagnetic", "kind_of_order_is_decided_in_this_method": false}, "notes_on_the_results": {"notes": ["By Löwdin's projections, Cu's d orbitals hold 9.68 electrons, and dxy + dx²−y² − (dxz + dyz)/2 − dz² is 0.00, with z along the axis of Vzz. These counts move charge from anions to cations, so they compare only between sites with like neighbours, and to about 0.03 electron. A positive imbalance makes Vzz more positive, but uneven p orbitals, which aren't counted, often outweigh it.", "At Sc, Zr1 and Zr2, a coarser mesh of k-points may change the gradient by up to a quarter, or by 0.04 × 10²¹ V/m² where it is small.", "The remaining notes are on the crystal's structure and ground state.", "The magnetic order is undecided, since the lowest states are too close to rank with confidence. DFT often gives a metal weak moments that the real one lacks, so this one's may not be real."]}, "run_times": {"this_property": ["r²SCAN single point with electric field gradients, 2 runs (8 atoms, spin-polarised): 30 s (1,125 k-points) and 58 s (2,700 k-points) on 16 vCPUs (AMD EPYC).", "r²SCAN single point (8 atoms, 576 k-points, spin-polarised): 62 s on 4 vCPUs (AMD EPYC).", "Together these used 28 vCPU-minutes."]}}